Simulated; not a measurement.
{"material": "I4/mmm Gd₂BiO₂(101) on I4/mmm ZrH₂(101)", "family": "joints between two conductors", "design": {"substrate": "ZrH2", "film": "Gd2BiO2", "fit": 1}, "method": "One abrupt interface between two stoichiometric slabs in vacuum, at 0 K, with the film strained to the substrate. Each crystal was relaxed beforehand in r²SCAN+rVV10 in VASP. The learned potential PET-MAD ranked its faces and endings, and with D3 chose the arrangement, and but for a ferromagnet set the film's thinning and inner displacements and each slab's far face, which DFT holds as they are. r²SCAN+rVV10 in our DFT code (PAW, 480 eV, dipole correction) relaxed up to 6 Å on each side of the interface, and the same atoms of each slab alone, for up to three pairs of endings. The values are those of the pair with the highest work of separation less what its two cuts cost in the potential.", "check_against_measurements": {"summary": "The works were compared with published values for 30 pairs. The 6 pairs of solid elements, whose values rest on estimated surface energies, were 0.27 J/m² off (root mean square), but the 24 of a metal on a carbide, nitride or boride, mostly measured as liquid drops and then raised by 28% (the median by which the solid metals' calculated surface energies exceed their liquids' measured surface tensions), were 1.3 J/m² too high on average, and their differences hardly beat predicting none (1.15 against 1.26 J/m²). The work functions of 41 faces, nearly all of elements, were 0.31 eV off, and 0.11 eV too low on average. Works between other compounds, and the distance, are unchecked. About a fifth of the library was added after this comparison: most of its magnets, ordered alloys and semimetals, every crystal of over 24 atoms, and those with Pr, Nd or a noble gas.", "properties": {"work of separation": {"bar": "missed, with an error in a change of 1.18 J/m², against a bar of 0.45 and 1.44 for predicting no change", "least_change_taken_as_resolved": "1.45 J/m²"}, "contact potential": {"bar": "missed, with an error in a change of 0.41 eV, against a bar of 0.30 and 0.82 for predicting no change", "least_change_taken_as_resolved": "0.45 eV"}}}, "known_limit": "Where our DFT code holds a lanthanide's 4f shell in the core, it uses pslibrary's PAW files with an added f projector. That projector was set by agreement with VASP, so a repeat in VASP isn't wholly independent. Where a line on other endings gives only their values, their warnings weren't printed. Such an ending may have a field, charge in its bands, next to no gap or rearranged atoms, as about half of those in a test of junctions did.", "warnings": ["The 4f electrons of Gd are held in the core, as for a trivalent atom.", "Nothing tests whether the two crystals would react, or whether this interface could be grown. Other faces, endings or oxygen contents can give very different values."], "substrate": {"formula": "ZrH2", "space_group": "I4/mmm", "lattice_lengths_A": [3.508, 3.508, 4.443], "face": "(101)", "cells_in_the_ending": 1, "outer_planes_before_relaxing": "H, Zr at 0.7 Å, H at 1.4 Å, H at 2.8 Å", "bare_work_function_eV": 3.81}, "film": {"formula": "Gd2BiO2", "space_group": "I4/mmm", "lattice_lengths_A": [3.882, 3.882, 13.511], "face": "(101)", "cells_in_the_ending": 1, "outer_planes_before_relaxing": "Bi, O at 0.9 Å, Gd at 1.2 Å, Gd at 2.5 Å", "bare_work_function_eV": 3.44}, "fit": "3 cells of Gd₂BiO₂(101) on 8 of ZrH₂(101), with [13-1] along [1-2-1], in 79.4 Å² and 156 atoms; the film is strained by −0.2% and −2.8% in the plane and +2.8% along its normal", "values": {"work_of_separation_J_per_m2": 1.12, "shortest_distance_across_A": 2.11, "contact_potential_eV": -0.37}, "standard_errors": {}, "definitions": {"work_of_separation_J_per_m2": "The energy to part the interface into two relaxed slabs, with the film still strained.", "shortest_distance_across_A": "The shortest distance between an atom of the substrate and one of the film.", "contact_potential_eV": "The film's work function less the substrate's, on the bare faces that join."}, "search": ["the learned potential PET-MAD, with D3's dispersion, relaxed 48 placings of 3 pairs of endings, and has a work of separation of 1.13 J/m² for this one", "ZrH₂ ends, before relaxing and in one cell of its face, in H, Zr at 0.7 Å, H at 1.4 Å, H at 2.8 Å", "Gd₂BiO₂ ends, before relaxing and in one cell of its face, in Bi, O at 0.9 Å, Gd at 1.2 Å, Gd at 2.5 Å", "the potential has no spin, and was given Y in place of Gd"], "other_endings": ["in the same DFT with Gd₂BiO₂ ending in O, Gd at 0.3 Å, Gd at 1.6 Å, O at 1.9 Å, which ranks 0.04 J/m² behind: contact potential −1.66 eV and work of separation 1.08 J/m²", "in the same DFT with Gd₂BiO₂ ending in Gd, O at 0.3 Å, Bi at 1.2 Å, O at 2.2 Å, which ranks 0.23 J/m² behind: contact potential −1.34 eV and work of separation 1.02 J/m²"], "bonding": "shortest distance across 2.11 Å (O–Zr, the film's atom first); contacts within 1.17 times their covalent radii and 0.7 Å of both atoms' shortest: O–Zr 1.3 per nm² at 2.11 Å, Gd–H 1.3 per nm² at 2.54 Å, Bi–Zr 8.8 per nm² at 2.96–3.29 Å", "structure": {"cell_A": [[-1.117, 8.946, 0.0], [-8.508, -2.982, 0.0], [0.0, 0.0, 40.32]], "symbols": "H Zr H H Zr H H Zr H H Zr H H Zr H H Zr H H Zr H H Zr H H Zr H H Zr H H Zr H H Zr H H Zr H H Zr H H Zr H H Zr H H Zr H H Zr H H Zr H H Zr H H Zr H H Zr H H Zr H H Zr H H Zr H H Zr H H Zr H H Zr H H Zr H H Zr H H Zr H H Zr H O Gd Gd O Bi O Gd Gd O Bi O Gd Gd O Bi O Gd Gd O Bi O Gd Gd O Bi O Gd Gd O Bi O Gd Gd O Bi O Gd Gd O Bi O Gd Gd O Bi O Gd Gd O Bi O Gd Gd O Bi O Gd Gd O Bi", "substrate_atoms": 96, "positions_from_the_learned_potential_A": [[-5.73, 1.49, 7.42], [-7.36, 2.5, 8.29], [-4.23, 0.55, 8.95], [-7.59, 2.63, 10.32], [-4.45, 0.69, 11.07], [-6.11, 1.72, 11.76], [-4.59, 0.81, 13.14], [-6.22, 1.84, 13.84], [-7.91, 2.83, 14.52], [-6.28, 1.97, 15.99], [-6.55, -0.03, 16.65], [-4.82, 0.96, 17.25], [-7.21, 4.47, 7.42], [-8.85, 5.48, 8.29], [-5.71, 3.53, 8.95], [-9.07, 5.62, 10.32], [-5.93, 3.67, 11.07], [-7.6, 4.7, 11.76], [-6.08, 3.78, 13.14], [-7.75, 4.8, 13.78], [-9.42, 5.84, 14.48], [-7.82, 4.9, 15.87], [-8.01, 2.96, 16.56], [-6.4, 4.12, 17.46], [-2.4, 1.49, 7.42], [-4.03, 2.5, 8.29], [-0.9, 0.55, 8.95], [-4.26, 2.63, 10.32], [-1.12, 0.69, 11.07], [-2.78, 1.72, 11.76], [-1.29, 0.81, 13.13], [-2.95, 1.84, 13.87], [-4.59, 2.86, 14.67], [-3.07, 1.95, 16.06], [-3.17, -0.05, 16.63], [-1.43, 0.88, 17.32], [-3.88, 4.47, 7.42], [-5.52, 5.48, 8.29], [-2.38, 3.53, 8.95], [-5.74, 5.62, 10.32], [-2.6, 3.67, 11.07], [-4.27, 4.7, 11.76], [-2.77, 3.77, 13.14], [-4.42, 4.78, 13.84], [-6.07, 5.83, 14.5], [-4.53, 4.83, 15.98], [-4.71, 2.96, 17.0], [-2.9, 3.88, 17.46], [-5.36, 7.45, 7.42], [-5.88, -0.49, 8.29], [-3.87, 6.52, 8.95], [-6.11, -0.35, 10.32], [-4.08, 6.65, 11.07], [-4.63, -1.26, 11.76], [-4.26, 6.74, 13.13], [-4.79, -1.14, 13.8], [-6.43, -0.11, 14.56], [-4.88, -1.02, 15.87], [-6.19, 6.0, 16.53], [-4.44, 6.92, 17.01], [-7.58, -1.49, 7.42], [-0.7, 2.5, 8.29], [-7.2, 6.52, 8.95], [-0.93, 2.63, 10.32], [-7.41, 6.65, 11.07], [-7.96, -1.26, 11.76], [-6.46, -2.19, 13.12], [-8.12, -1.14, 13.78], [-1.24, 2.87, 14.58], [-8.19, -1.12, 15.88], [-9.51, 5.86, 16.48], [-6.8, -2.06, 17.22], [-9.06, 1.49, 7.42], [-2.19, 5.48, 8.29], [-7.56, 0.55, 8.95], [-2.41, 5.62, 10.32], [-7.78, 0.69, 11.07], [-0.94, 4.7, 11.76], [-7.92, 0.82, 13.14], [-1.1, 4.81, 13.79], [-2.75, 5.82, 14.51], [-1.2, 4.88, 15.88], [-1.3, 2.87, 16.67], [-8.17, 0.97, 16.43], [-2.03, 7.45, 7.42], [-2.55, -0.49, 8.29], [-9.04, 3.53, 8.95], [-2.78, -0.35, 10.32], [-9.26, 3.67, 11.07], [-2.42, 7.69, 11.76], [-0.92, 6.76, 13.12], [-2.6, 7.79, 13.78], [-3.12, -0.14, 14.56], [-2.69, 7.81, 15.88], [-2.82, 5.85, 16.59], [-1.15, 6.92, 17.23], [-8.6, 0.69, 32.9], [-2.21, 3.85, 32.43], [-4.56, 0.05, 31.23], [-4.64, 7.09, 30.94], [-1.55, 1.31, 30.36], [-4.81, -0.34, 29.1], [-1.68, 4.7, 28.67], [-3.91, 1.08, 27.57], [-2.89, -0.83, 27.24], [-0.89, 2.41, 26.3], [-4.18, 0.7, 25.35], [-4.28, 7.73, 25.02], [-3.34, 2.1, 23.83], [-2.29, 0.19, 23.5], [-8.83, 0.43, 22.54], [-3.64, 1.75, 21.59], [-2.5, -0.13, 21.32], [-2.75, 3.02, 20.04], [-1.65, 1.21, 19.81], [-8.26, 1.25, 19.06], [-3.3, 5.66, 32.9], [-5.42, 5.83, 32.43], [-7.77, 2.04, 31.23], [-6.73, 0.13, 30.94], [-4.76, 3.3, 30.36], [-8.01, 1.65, 29.1], [-4.89, 6.69, 28.67], [-7.12, 3.07, 27.57], [-6.1, 1.16, 27.24], [-4.1, 4.4, 26.3], [-7.39, 2.68, 25.35], [-6.37, 0.77, 25.02], [-6.54, 4.04, 23.77], [-5.53, 2.11, 23.44], [-3.51, 5.33, 22.51], [-6.76, 3.57, 21.51], [-5.78, 1.63, 21.27], [-6.12, 4.75, 19.79], [-4.85, 2.96, 19.25], [-3.17, 6.32, 19.52], [-5.39, -1.29, 32.9], [-7.51, -1.12, 32.43], [-2.47, 7.01, 31.23], [-1.43, 5.1, 30.94], [-7.97, 5.29, 30.36], [-2.71, 6.62, 29.1], [-6.98, -0.27, 28.67], [-1.82, 8.04, 27.57], [-0.8, 6.13, 27.24], [-7.3, 6.39, 26.3], [-2.09, 7.65, 25.35], [-1.07, 5.74, 25.02], [-0.09, 0.12, 23.84], [-8.7, 4.13, 23.46], [-5.56, -1.62, 22.48], [-1.45, 8.68, 21.67], [-8.99, 3.75, 21.29], [-8.03, -1.95, 20.1], [-8.25, 5.08, 19.67], [-4.85, -0.99, 19.14]], "relaxed_positions_A": [[-5.73, 1.49, 7.42], [-7.36, 2.5, 8.29], [-4.23, 0.55, 8.95], [-7.59, 2.63, 10.32], [-4.45, 0.69, 11.07], [-6.11, 1.72, 11.76], [-4.65, 0.84, 13.14], [-6.29, 1.87, 13.82], [-7.98, 2.86, 14.47], [-6.35, 2.01, 16.01], [-6.6, -0.0, 16.65], [-4.91, 1.0, 17.27], [-7.21, 4.47, 7.42], [-8.85, 5.48, 8.29], [-5.71, 3.53, 8.95], [-9.07, 5.62, 10.32], [-5.93, 3.67, 11.07], [-7.6, 4.7, 11.76], [-6.14, 3.8, 13.14], [-7.81, 4.85, 13.78], [-9.48, 5.88, 14.45], [-7.92, 4.96, 15.87], [-8.1, 3.01, 16.47], [-6.53, 4.16, 17.48], [-2.4, 1.49, 7.42], [-4.03, 2.5, 8.29], [-0.9, 0.55, 8.95], [-4.26, 2.63, 10.32], [-1.12, 0.69, 11.07], [-2.78, 1.72, 11.76], [-1.34, 0.83, 13.12], [-3.02, 1.87, 13.86], [-4.65, 2.88, 14.59], [-3.17, 2.01, 15.98], [-3.29, 0.04, 16.6], [-1.57, 0.98, 17.29], [-3.88, 4.47, 7.42], [-5.52, 5.48, 8.29], [-2.38, 3.53, 8.95], [-5.74, 5.62, 10.32], [-2.6, 3.67, 11.07], [-4.27, 4.7, 11.76], [-2.83, 3.79, 13.14], [-4.49, 4.82, 13.84], [-6.14, 5.87, 14.51], [-4.65, 4.86, 15.98], [-4.77, 3.0, 17.06], [-2.96, 3.93, 17.47], [-5.36, 7.45, 7.42], [-5.88, -0.49, 8.29], [-3.87, 6.52, 8.95], [-6.11, -0.35, 10.32], [-4.08, 6.65, 11.07], [-4.63, -1.26, 11.76], [-4.32, 6.77, 13.13], [-4.87, -1.09, 13.8], [-6.52, -0.06, 14.55], [-4.97, -0.98, 15.88], [-6.27, 6.04, 16.56], [-4.55, 6.97, 17.05], [-7.58, -1.49, 7.42], [-0.7, 2.5, 8.29], [-7.2, 6.52, 8.95], [-0.93, 2.63, 10.32], [-7.41, 6.65, 11.07], [-7.96, -1.26, 11.76], [-6.51, -2.15, 13.12], [-8.19, -1.1, 13.77], [-1.31, 2.92, 14.52], [-8.27, -1.07, 15.88], [-9.65, 5.93, 16.44], [-6.91, -2.03, 17.26], [-9.06, 1.49, 7.42], [-2.19, 5.48, 8.29], [-7.56, 0.55, 8.95], [-2.41, 5.62, 10.32], [-7.78, 0.69, 11.07], [-0.94, 4.7, 11.76], [-7.98, 0.85, 13.15], [-1.2, 4.86, 13.76], [-2.83, 5.87, 14.48], [-1.3, 4.93, 15.9], [-1.41, 2.93, 16.59], [-8.22, 1.0, 16.25], [-2.03, 7.45, 7.42], [-2.55, -0.49, 8.29], [-9.04, 3.53, 8.95], [-2.78, -0.35, 10.32], [-9.26, 3.67, 11.07], [-2.42, 7.69, 11.76], [-0.97, 6.8, 13.11], [-2.67, 7.82, 13.78], [-3.19, -0.1, 14.54], [-2.81, 7.86, 15.89], [-2.98, 5.88, 16.56], [-1.22, 6.97, 17.19], [-8.57, 0.68, 32.99], [-2.18, 3.83, 32.52], [-4.53, 0.03, 31.32], [-4.61, 7.08, 31.03], [-1.52, 1.3, 30.45], [-4.77, -0.36, 29.2], [-1.65, 4.68, 28.77], [-3.87, 1.06, 27.67], [-2.86, -0.85, 27.33], [-0.85, 2.39, 26.39], [-4.15, 0.68, 25.45], [-4.25, 7.71, 25.11], [-3.29, 2.12, 23.89], [-2.25, 0.21, 23.59], [-8.85, 0.46, 22.61], [-3.62, 1.77, 21.61], [-2.44, -0.14, 21.38], [-2.72, 2.97, 19.97], [-1.57, 1.17, 19.84], [-8.33, 1.28, 18.97], [-3.27, 5.65, 32.99], [-5.39, 5.82, 32.52], [-7.74, 2.02, 31.32], [-6.7, 0.12, 31.03], [-4.73, 3.29, 30.45], [-7.98, 1.63, 29.2], [-4.86, 6.67, 28.77], [-7.08, 3.05, 27.67], [-6.07, 1.14, 27.33], [-4.06, 4.38, 26.39], [-7.36, 2.67, 25.45], [-6.34, 0.75, 25.11], [-6.49, 4.04, 23.85], [-5.5, 2.07, 23.51], [-3.61, 5.42, 22.49], [-6.71, 3.54, 21.57], [-5.78, 1.56, 21.33], [-6.03, 4.81, 19.89], [-4.87, 2.97, 19.17], [-3.02, 6.37, 19.48], [-5.36, -1.31, 32.99], [-7.48, -1.14, 32.52], [-2.44, 6.99, 31.32], [-1.4, 5.09, 31.03], [-7.94, 5.27, 30.45], [-2.68, 6.6, 29.2], [-6.95, -0.29, 28.77], [-1.78, 8.02, 27.67], [-0.77, 6.11, 27.33], [-7.27, 6.37, 26.39], [-2.06, 7.64, 25.45], [-1.04, 5.72, 25.11], [-0.03, 0.15, 23.96], [-8.66, 4.13, 23.56], [-5.4, -1.72, 22.61], [-1.37, 8.71, 21.77], [-8.94, 3.75, 21.35], [-7.94, -1.91, 20.2], [-8.17, 5.1, 19.73], [-4.85, -0.95, 19.19]], "largest_force_eV_per_A": 0.065}, "run_times": ["structure search with the learned potential PET-MAD and D3 (156 atoms): 260 s on 16 vCPUs (AMD EPYC).", "r²SCAN+rVV10 relaxation of a slab in our DFT code, 6 runs (60 to 156 atoms): 129 to 1,040 s each on 16 vCPUs (AMD EPYC, Intel Xeon).", "r²SCAN+rVV10 single point of a slab in our DFT code, 6 runs (60 to 156 atoms): 162 to 1,187 s each on 16 vCPUs (AMD EPYC, Intel Xeon).", "r²SCAN+rVV10 relaxation of a slab in our DFT code (96 atoms): 40 s on 16 vCPUs (AMD EPYC).", "r²SCAN+rVV10 single point of a slab in our DFT code (96 atoms): 40 s on 16 vCPUs (AMD EPYC)."]}